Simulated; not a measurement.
{"formula": "PaPtCu", "space_group": "P6_3/mmc", "property": "plasma frequency and Fermi velocity", "method": {"name": "r²SCAN", "program": "The DFT code and BoltzTraP2 26.3.1", "known_error": "In our tests on 28 metals, its plasma frequencies missed the measured ones by 13% in the median and were mostly too high, most of all in the magnets Fe and FeSn, at 1.7 and 2.6 times the measured."}, "notes": ["BoltzTraP2 interpolated the bands from 384 irreducible k-points. The sums over the Fermi surface are at 300 K, without spin–orbit coupling. The plasma frequency is Drude's, unscreened. All electrons are taken to have one mean free path λ, which isn't calculated. Correlations that make electrons heavier are left out.", "In reality an actinide's 5f bands are much changed by spin–orbit coupling and by correlation, which are left out, so these figures are only a rough guide wherever those bands reach the Fermi level.", "The remaining notes are on the crystal's structure and ground state.", "Few compounds of Pa have been made, so a missing competing phase is likelier than usual.", "DFT can miss strong correlation in the 5f bands of protactinium, so the real states at the Fermi level may be quite different."], "values": {"plasma_frequency_eV": 3.24, "rms_fermi_velocity_1e5_m_per_s": 3.39, "resistivity_times_mean_free_path_1e-16_ohm_m2": 18.0, "lowest_plasma_frequency_eV": 2.9, "highest_plasma_frequency_eV": 3.83, "resistivity_times_mean_free_path_along_best_axis_1e-16_ohm_m2": 14.2, "resistivity_times_mean_free_path_along_worst_axis_1e-16_ohm_m2": 20.9}, "structure": {"cell": {"a": 4.448, "c": 6.375}, "sites": [["Pa", "2a", 0, 0, 0], ["Pt", "2c", "1/3", "2/3", 0.25], ["Cu", "2d", "1/3", "2/3", 0.75]], "relaxed_in": "r²SCAN", "starting_structure": "a calculated one from the Open Quantum Materials Database"}, "ground_state": {"method": "r²SCAN", "program": "dft", "energy_above_hull_meV_per_atom": 2, "magnetic_order": "none"}, "notes_on_the_results": {"notes": ["The plasma frequency is 2.90 eV in the ab plane and 3.83 along c, with a root mean square of 3.24. On their own k-mesh, these sums have 0.64 states per eV and atom at the Fermi level.", "The resistivity times λ is 20.9 × 10⁻¹⁶ Ω m² in the ab plane and 14.2 along c, with a harmonic mean of 18.0."]}, "run_times": {"this_property": ["r²SCAN single point with band energies, 4 runs (6 atoms, 486 k-points): from 19 s (bands at 80 k-points) to 45 s (bands at 320 k-points) on 4 vCPUs (Intel Xeon), summing to 2.1 min.", "r²SCAN single point with band energies (6 atoms, 486 k-points, bands at 384 k-points): 13 s on 16 vCPUs (Intel Xeon).", "BoltzTraP2, band interpolation and Boltzmann transport, 3 runs (6 atoms, 7 bands): from 6 s (80 irreducible k-points) to 6 s (384 irreducible k-points) on 4 vCPUs (Intel Xeon), summing to 18 s.", "Together these used 13 vCPU-minutes."]}}